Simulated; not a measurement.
{"formula": "MoCuP2", "space_group": "P6_3/mmc", "property": "relaxed structure and formation energy", "method": {"name": "r²SCAN", "program": "dft", "known_error": "On compounds other than oxides and halides in our tests, it missed measured formation enthalpies by 0.06 eV per atom and volumes by 1.6% on average. Its competing phases and elements may have used any of our builds. Put on one zero, their energies agreed within 0.13 meV per atom in nine of ten, but about one magnetic run in fifty ended in another state."}, "notes": ["A learned potential took the relaxation's first steps, and DFT finished it. No distortion of lower symmetry was looked for, except any that an order of spins or orbitals brings, so the crystal may be unstable against one.", "The hull is built from a list of measured and predicted phases of these elements, in the same method. Most of those were relaxed by a learned potential and then loosely by DFT, which in a few left the potential's cell as it was.", "In our tests the cohesive energies of 22 transition metals missed by 0.4 eV per atom on average, and a compound carries its elements' errors in proportion.", "The states at the Fermi level are averaged over about 0.1 eV.", "The formation energy is relative to bcc Mo, fcc Cu and black P (measured enthalpies usually start from red P or else from white P, which lies higher).", "Our list of phases has no other structure of this formula, so none was compared."], "values": {"formation_energy_eV_per_atom": -0.341, "energy_above_hull_meV_per_atom": 91, "cohesive_energy_eV_per_atom": 4.42, "band_gap_eV": 0.0, "states_at_fermi_level_per_eV_per_atom": 0.33, "unenhanced_sommerfeld_coefficient_mJ_per_K2_per_mol_of_atoms": 0.77, "density_g_per_cm3": 6.37, "volume_Å3_per_atom": 14.43, "magnetic_order": "none", "dimensions_of_bonding": 3, "is_polar": false, "nearest_neighbours_Å": {"Cu–P": 2.42, "Mo–P": 2.45}, "neighbours": {"Mo": "6 P at 2.45 Å and 2 Cu at 2.83 Å [MoP₆ trigonal prism]", "Cu": "6 P at 2.42 Å and 2 Mo at 2.83 Å [CuP₆ octahedron]", "P": "3 Cu at 2.42 Å and 3 Mo at 2.45 Å"}, "shortest_distances_of_other_pairs_Å": {"Mo–Mo": 3.43, "Cu–Cu": 3.43}, "lowest_mixture_of_other_formulas": [{"formula": "Cu2P", "space_group": "Fm-3m", "share_of_atoms": 0.375, "formation_energy_eV_per_atom": -0.123, "structure_is_from": "Alexandria"}, {"formula": "MoP2", "space_group": "Cmc2_1", "share_of_atoms": 0.375, "formation_energy_eV_per_atom": -0.559, "structure_is_from": "the Materials Project"}, {"formula": "MoP", "space_group": "P-6m2", "share_of_atoms": 0.25, "formation_energy_eV_per_atom": -0.709, "structure_is_from": "the Materials Project"}], "energy_above_that_mixture_meV_per_atom": 91}, "structure": {"cell": {"a": 3.43, "c": 11.326}, "sites": [["Mo", "2b", 0, 0, 0.25], ["Cu", "2a", 0, 0, 0], ["P", "4f", "1/3", "2/3", 0.1222]], "relaxed_in": "r²SCAN", "before_relaxation": {"source": "a calculated one from the Alexandria database", "space_group": "P6_3/mmc", "cell": {"a": 3.451, "c": 11.37}, "sites": [["Mo", "2b", 0, 0, 0.25], ["Cu", "2a", 0, 0, 0], ["P", "4f", "1/3", "2/3", 0.1224]]}}, "notes_on_the_results": {"notes": ["Through its 6 P, Mo shares faces with 2 Cu, edges with 6 Mo, and corners with 12 Cu. Through its 6 P, Cu shares faces with 2 Mo, edges with 6 Cu, and corners with 12 Mo.", "No lower state came from starting with parallel or opposed spins."]}, "run_times": {"relaxation_and_ground_state": ["The learned potential PET-MAD, first guess at the structure, which DFT may not use (8 atoms): 20 s on 4 vCPUs (AMD EPYC).", "r²SCAN single point, 7 runs (8 atoms): from 8 s (400 k-points, light settings) to 19 s (400 k-points, spin-polarised, light settings) on 4 vCPUs (Intel Xeon), summing to 92 s.", "r²SCAN single point, 3 runs (16 atoms, 200 k-points, spin-polarised, light settings): 5 to 22 s each on 16 vCPUs, summing to 34 s.", "r²SCAN relaxation (8 atoms, 484 k-points, 6 steps): 20 s on 4 vCPUs (Intel Xeon).", "r²SCAN single point with band energies (8 atoms, 576 k-points, bands at 180 k-points): 23 s on 4 vCPUs (Intel Xeon).", "Together these used 19 vCPU-minutes."]}}